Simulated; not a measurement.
{"formula": "Cd2(SO4)(OH)2", "space_group": "P2_1/c", "property": "band gap", "method": {"name": "HSE06, without phonons or spin–orbit coupling, but for the values that name the coupling", "program": "dft", "known_error": "In our tests on crystals other than halides to which it gave 4 to 6 eV, HSE06 missed 14 measured band gaps by 0.4 eV on average, nearly always too narrow, and 28 edges of absorption by as much, either way."}, "notes": ["HSE06's band edges were sought on its k-mesh, at points where the ground state's bands lie at or near their edges, and where its own levels pointed to a narrower gap. So a place that symmetry doesn't fix is usually taken from those bands, and is only rough.", "Coordinates of k are in the reciprocal axes of the conventional cell."], "values": {"band_gap_eV": 4.7, "gap_type": "indirect", "valence_top_at": "near k = (0.5, 0.12, 0)", "conduction_bottom_at": "Γ", "least_direct_gap_eV": 4.86, "least_direct_gap_at": "Γ", "band_gap_with_spin_orbit_eV": 4.7}, "structure": {"cell": {"a": 6.958, "b": 7.56, "c": 11.439, "beta": 119.86}, "sites": [["Cd", "4e", 0.1553, 0.0353, 0.1676], ["Cd", "4e", 0.3273, 0.1663, 0.5026], ["H", "4e", 0.0775, 0.7146, 0.0457], ["H", "4e", 0.2348, 0.6746, 0.867], ["S", "4e", 0.3097, 0.0082, 0.7819], ["O", "4e", 0.0281, 0.1899, 0.9753], ["O", "4e", 0.1573, 0.5914, 0.312], ["O", "4e", 0.2462, 0.5154, 0.1389], ["O", "4e", 0.3029, 0.2002, 0.8088], ["O", "4e", 0.3199, 0.5687, 0.8756], ["O", "4e", 0.4608, 0.0587, 0.13]], "relaxed_in": "r²SCAN", "starting_structure": "a calculated one from the Materials Project"}, "ground_state": {"method": "r²SCAN", "program": "dft", "energy_above_hull_meV_per_atom": 0, "band_gap_eV": 3.49, "magnetic_order": "none"}, "notes_on_the_results": {"notes": ["Spin–orbit coupling doesn't change the gap in r²SCAN on this structure, and so is taken not to change HSE06's."]}, "run_times": {"this_property": ["HSE06 single point with band energies (44 atoms, 12 k-points, bands at 7 k-points): 37 s on 16 vCPUs (AMD EPYC).", "r²SCAN+SOC single point with band energies (44 atoms, 24 k-points, with a search for the band edges over many further k-points): 39 s on 16 vCPUs (AMD EPYC).", "Together these used 20 vCPU-minutes.", "Of these, the runs added for a study of the band edges with spin–orbit coupling (methods run: r²SCAN+SOC) used 10 vCPU-minutes.", "A calculation may also rest on runs that weren't added for it."]}}